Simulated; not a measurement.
{"formula": "CuAu2Zn4", "space_group": "R-3m", "property": "plasma frequency and Fermi velocity", "method": {"name": "r²SCAN", "program": "The DFT code and BoltzTraP2 26.3.1", "known_error": "In our tests on 28 metals, its plasma frequencies missed the measured ones by 13% in the median and were mostly too high, most of all in the magnets Fe and FeSn, at 1.7 and 2.6 times the measured."}, "notes": ["BoltzTraP2 interpolated the bands from 4336 irreducible k-points. The sums over the Fermi surface are at 300 K, without spin–orbit coupling. The plasma frequency is Drude's, unscreened. All electrons are taken to have one mean free path λ, which isn't calculated. Correlations that make electrons heavier are left out."], "values": {"plasma_frequency_eV": 7.41, "rms_fermi_velocity_1e5_m_per_s": 11.1, "resistivity_times_mean_free_path_1e-16_ohm_m2": 10.6, "lowest_plasma_frequency_eV": 6.11, "highest_plasma_frequency_eV": 7.98, "resistivity_times_mean_free_path_along_best_axis_1e-16_ohm_m2": 9.44, "resistivity_times_mean_free_path_along_worst_axis_1e-16_ohm_m2": 13.9}, "structure": {"cell": {"a": 4.304, "c": 20.622}, "sites": [["Cu", "3a", 0, 0, 0], ["Au", "6c", 0, 0, 0.2518], ["Zn", "6c", 0, 0, 0.1269], ["Zn", "6c", 0, 0, 0.3802]], "relaxed_in": "r²SCAN", "starting_structure": "a calculated one from the Alexandria database"}, "ground_state": {"method": "r²SCAN", "program": "dft", "energy_above_hull_meV_per_atom": 11, "magnetic_order": "none"}, "notes_on_the_results": {"notes": ["The plasma frequency is 7.98 eV in the ab plane and 6.11 along c, with a root mean square of 7.41. On their own k-mesh, these sums have 0.27 states per eV and atom at the Fermi level.", "The resistivity times λ is 9.44 × 10⁻¹⁶ Ω m² in the ab plane and 13.9 along c, with a harmonic mean of 10.6."]}, "run_times": {"this_property": ["r²SCAN single point with band energies, 2 runs (7 atoms, 500 k-points): 18 s (bands at 98 k-points) and 20 s (bands at 213 k-points) on 4 vCPUs (AMD EPYC).", "r²SCAN single point with band energies, 9 runs (7 atoms, 500 k-points): from 9 s (bands at 320 k-points) to 19 s (bands at 1,513 k-points) on 16 vCPUs (AMD EPYC), summing to 1.9 min.", "BoltzTraP2, band interpolation and Boltzmann transport, 4 runs (7 atoms, 6 bands): from 12 s (213 irreducible k-points) to 23 s (1,513 irreducible k-points) on 4 vCPUs (Intel Xeon), summing to 64 s.", "BoltzTraP2, band interpolation and Boltzmann transport (7 atoms, 6 bands, 4,336 irreducible k-points): 99 s on 32 vCPUs (AMD EPYC).", "Together these used 91 vCPU-minutes."]}}